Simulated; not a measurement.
{"formula": "Rb2AgScI6", "space_group": "Fm-3m", "property": "band gap", "method": {"name": "HSE06, without phonons or spin–orbit coupling, but for the values that name the coupling", "program": "dft", "known_error": "In our tests on 80 compounds of Cu or Ag, HSE06 missed the measured gap by 0.35 eV on average, and was usually too narrow."}, "notes": ["The change that spin–orbit coupling makes to the gap is from HSE06 made self-consistent with it."], "structure": {"cell": {"a": 11.677}, "sites": [["Rb", "8c", 0.25, 0.25, 0.25], ["Ag", "4a", 0, 0, 0], ["Sc", "4b", 0.5, 0.5, 0.5], ["I", "24e", 0.2542, 0, 0]], "relaxed_in": "r²SCAN+rVV10", "starting_structure": "a calculated one from the Open Quantum Materials Database"}, "values": {"band_gap_eV": 3.14, "gap_type": "indirect, but nearly direct", "valence_top_at": "L", "conduction_bottom_at": "X", "least_direct_gap_eV": 3.16, "least_direct_gap_at": "X", "band_gap_with_spin_orbit_eV": 2.87, "gap_type_with_spin_orbit": "indirect", "least_direct_gap_with_spin_orbit_eV": 3.1}, "ground_state": {"method": "r²SCAN+rVV10", "program": "dft", "energy_above_hull_meV_per_atom": 41, "band_gap_eV": 2.47, "band_gap_with_spin_orbit_eV": 2.24, "magnetic_order": "none"}, "run_times": {"this_property": ["HSE06 single point with band energies (10 atoms, 3×3×3 k-mesh, bands at 4 k-points): 27 s on 16 vCPUs (Intel Xeon).", "HSE06 single point (10 atoms, 2×2×2 k-mesh): 10 s on 16 vCPUs (Intel Xeon).", "HSE06+SOC single point (10 atoms, 2×2×2 k-mesh): 35 s on 16 vCPUs (Intel Xeon).", "Together these used 19 vCPU-minutes."]}}